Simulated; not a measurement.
{"material": "FeZn₁₃", "family": "alloyed compounds of solder joints and wire bonds", "design": {"compound": "FeZn13", "pad_additive": "none", "pad_percent": 50, "solder_additive": "none", "solder_percent": 20}, "formula": "FeZn13", "started_from": "a measured structure of the plain compound (Belin et al., Acta Crystallographica C, 2000; Crystallography Open Database 2010723)", "space_group_of_that_start": "C2/m", "method": "r²SCAN, at 0 K, with the cell and atoms relaxed and without spin–orbit coupling", "check_against_measurements": {"summary": "For plain compounds the change of volume passed its check against diffraction, where differences between two missed by 1.6 percentage points (root mean square, 106 crystals), or 2.1 for those of Fe and Co (19). So did an additive's effect on it in alloys without Fe or Co, missing by 0.8 in 10 series. The heat was compared with calorimetry on 52 crystals, and on 11 additions, whose effects it missed by 3.7 kJ for each mole of atoms, against a bar of 2.5, and the energy above rivals is unchecked.", "properties": {"change of volume": {"bar": "missed, with an error in an additive's effect of 1.01 percentage points in alloys with Fe or Co, the only ones that missed, against a bar of 1 and 1.7 for predicting no change", "least_change_taken_as_resolved": "2.2 percentage points"}, "heat of reaction": {"bar": "missed, with an error in a change of 11 kJ for each mole of atoms, against a bar of 8 and 27 for predicting no change", "least_change_taken_as_resolved": "11.1 kJ/mol of atoms"}}}, "warnings": "The compound is in the lowest of the ordered structures that were tried, which isn't always the one that is known, and it may form only when hot or under pressure. Most measured compounds of Cu, Ni, Fe and Co give out more heat than is calculated, so a positive heat needn't mean that one doesn't form. The rivals are the elements and a list of binary compounds, calculated in the same way, with no solid solutions or ternary compounds. Phonons aren't tested.", "volume_change_on_forming_from_the_solid_elements_percent": -1.12, "heat_of_formation_kJ_per_mole_of_atoms": -0.91, "energy_above_its_rivals_kJ_per_mole_of_atoms": -0.91, "rivals_lowest_mixture_by_shares_of_the_atoms": {"Fe": 0.071, "Zn": 0.929}, "largest_move_of_an_atom_on_relaxing_angstrom": 0.08, "largest_strain_of_the_cells_shape_percent": 1.8, "passes_the_test_of_stability": true, "test_of_stability": "On relaxing, no atom moves by over 0.6 Å and the cell's shape strains by at most 12%. The crystal also lies at most 5 kJ for each mole of atoms above its rivals, or, if the compound without additives already lies above its own rivals, at most 5 kJ more than that.", "volume_cubic_angstrom_per_atom": 14.08, "density_g_per_cm3": 7.63, "structure_before_relaxing": {"cell_angstrom": [[5.428, -3.799, 0.0], [5.428, 3.799, 0.0], [-0.9467, 0.0, 4.9768]], "symbols": ["Fe", "Zn", "Zn", "Zn", "Zn", "Zn", "Zn", "Zn", "Zn", "Zn", "Zn", "Zn", "Zn", "Zn"], "fractional_positions": [[0.0, 0.0, 0.0], [0.0, 0.0, 0.5], [0.22, 0.22, 0.8707], [0.78, 0.78, 0.1293], [0.3859, 0.3859, 0.5661], [0.6141, 0.6141, 0.4339], [0.7816, 0.3712, 0.8187], [0.2184, 0.6288, 0.1813], [0.6288, 0.2184, 0.1813], [0.3712, 0.7816, 0.8187], [0.9966, 0.3544, 0.3023], [0.0034, 0.6456, 0.6977], [0.6456, 0.0034, 0.6977], [0.3544, 0.9966, 0.3023]]}, "structure_after_relaxing": {"cell_angstrom": [[5.2593, -3.7963, -0.0168], [5.2593, 3.7963, -0.0168], [-0.9321, -0.0, 4.9396]], "symbols": ["Fe", "Zn", "Zn", "Zn", "Zn", "Zn", "Zn", "Zn", "Zn", "Zn", "Zn", "Zn", "Zn", "Zn"], "fractional_positions": [[0.0, 0.0, 0.0], [-0.0, -0.0, 0.5], [0.22691, 0.22691, 0.88022], [0.77309, 0.77309, 0.11978], [0.3845, 0.3845, 0.55693], [0.6155, 0.6155, 0.44307], [0.78754, 0.36318, 0.80861], [0.21246, 0.63682, 0.19139], [0.63682, 0.21246, 0.19139], [0.36318, 0.78754, 0.80861], [0.99245, 0.35879, 0.29955], [0.00755, 0.64121, 0.70045], [0.64121, 0.00755, 0.70045], [0.35879, 0.99245, 0.29955]]}, "moments_from_a_parallel_start_bohr_magnetons": [1.94, -0.04, -0.02, -0.02, -0.01, -0.01, -0.02, -0.02, -0.02, -0.02, -0.02, -0.02, -0.02, -0.02], "unused_percentage": "Where the design's additive is \"none\", nothing is added, and the percentage beside it has no effect.", "run_times": ["r²SCAN relaxation of the cell, 4 runs (14 atoms): 240 to 1,150 s each on 16 vCPUs (AMD EPYC)."]}